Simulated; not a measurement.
{"formula": "MnPd6Al", "space_group": "P4/mmm", "property": "Bader charges", "method": {"name": "r²SCAN, with Bader's analysis of the density", "program": "our DFT code", "known_error": "In our tests on over 100 crystals, our DFT code's and VASP's mean charges of an element differed by 0.01 e in the median, and by about 0.3 e at most, in perchlorates, where our DFT code's match a calculation with all the electrons."}, "notes": ["Sites are numbered by element in the order of the structure's list, and are given only where an element's atoms differ by 0.05 e or more.", "A Bader charge is not an oxidation state: in a salt it's usually smaller, and in an alloy it also counts how the atoms share the space.", "Our own script averages the atoms' charges, and gives any maximum of the density on a bond between two like atoms of a non-metal or metalloid to those atoms.", "Electrons between the atoms, as in an electride, count as an atom's unless the density has a maximum there.", "The remaining notes are on the crystal's structure and ground state.", "r²SCAN can give a metal moments that are too large, or that the real one lacks, and can choose the wrong order."], "values": {"mean_charges_e": {"Mn": 0.96, "Pd": -0.46, "Al": 1.77}, "charges_of_unlike_sites_e": {"Pd1": -0.34, "Pd2": -0.51, "Pd3": -0.47}, "mean_basin_volumes_Å3": {"Mn": 10.9, "Pd": 16.5, "Al": 7.1}}, "structure": {"cell": {"a": 3.903, "c": 7.699}, "sites": [["Mn", "1a", 0, 0, 0], ["Pd", "1c", 0.5, 0.5, 0], ["Pd", "1d", 0.5, 0.5, 0.5], ["Pd", "4i", 0, 0.5, 0.2543], ["Al", "1b", 0, 0, 0.5]], "relaxed_in": "r²SCAN", "starting_structure": "a calculated one from the Alexandria database"}, "ground_state": {"method": "r²SCAN", "program": "our DFT code", "energy_above_hull_meV_per_atom": 27, "magnetic_order": "ferromagnetic"}, "run_times": {"this_property": ["Our DFT code, r²SCAN single point with Bader charges (8 atoms, 784 k-points, spin-polarised): 80 s on 4 vCPUs (AMD EPYC)."]}}